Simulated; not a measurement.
{"step": "Al(CH3CH(CH2)CH3)(Cp)* → Al(Cp)* + CH3CH(CH2)CH3*", "abbreviations": {"CH3CH(CH2)CH3": "isobutyl, C4H9", "Cp": "cyclopentadienyl, C5H5"}, "face": "IrAl(110)", "about": "Part of a network of reactions for the thermal atomic layer deposition of IrAl on itself. The slab was cut from the crystal at rev-vdW-DF2's lattice (a = 3.006 Å), and is 6.5 Å thick, with its lowest 50% of atoms held and Al and Ir outermost. In rev-vdW-DF2 it had the lowest surface energy, by only 1 to 3%, of 8 endings of 5 low-index faces that aren't polar, each in its smallest cell, at chemical potentials midway between those of the film's equilibria with its two neighbouring solids. In rev-vdW-DF2's tests of this slab with Cl, CO and an adatom, a finer k-mesh than the energies' moved an energy of adsorption by up to 0.04 eV (2.2%), a wider cell (where the site was the same) by 0.02 eV (1.0%), and more held layers by 0.08 eV (4.1%), where the percentages are of those energies' mean size.", "method": "Plane-wave PAW DFT in our DFT code. rev-vdW-DF2 made the structures and vibrations, from starts that learned potentials proposed, and r²SCAN+rVV10, optB88-vdW and RPBE are single points on those structures. optB88-vdW is close kin to rev-vdW-DF2, so their agreement shows little, and RPBE has no dispersion, so it binds large fragments too weakly. A star marks what is adsorbed. Each fragment is alone in its cell on a clean face, where a film that grows is crowded and rough. Energies are electronic, with no zero-point energy unless they say so. The slab is Al56Ir56, with its lowest 56 atoms held, in a cell of 1.79 nm² by 25 Å, with a dipole correction. Its k-mesh is 2×2 shifted for structures and 2×2 shifted for energies, which are extrapolated from a Gaussian smearing of 0.2 eV. Each energy had a search for lower electronic states. rev-vdW-DF2's also tested for a magnet, and the other methods have spin only where it found one. Wavenumbers are with the slab held still, so by the reduced mass the stretch of a bond to one of its atoms is too low, by up to about half where that atom is much the lighter. Reactants and products are each at their lowest found, and apart, from runs that aren't among those timed here. Atoms count as bonded within 1.22 times the sum of their covalent radii plus 0.1 Å, and hollows of different stacking aren't told apart.", "search": "The learned potential PET-MAD began 18 scans and 40 guesses with the bonds half made, and refined the lowest, which it also tried at 24 other places. Another learned potential climbed from 32 copies of the lowest tops. A second search began from a low pose of Al(CH3CH(CH2)CH3)(Cp)* that DFT had relaxed, and DFT also tried pulling that apart. DFT tried 3 of the lowest paths, and a lower one may exist. Moves between sites and conformers are taken to be faster than the step. One calculator jumped between all these structures, which is the likely cause of any warning on its trajectory's energy.", "known_errors": ["Against 15 barriers of small molecules on Ru, Rh, Ir and NiAl, derived from measurements (three are those of functionals that match molecular beams, one of them RPBE), the mean absolute error was 0.41 eV (46% of the mean size) in rev-vdW-DF2, 0.50 (55%) in r²SCAN+rVV10, 0.35 (39%) in optB88-vdW and 0.16 (18%) in RPBE. On average rev-vdW-DF2 put the 7 from the gas 0.56 eV (77%) too low, the 5 splittings on the surface 0.29 eV (31%) too low and the 3 recombinations 0.28 eV (22%) too high. In rev-vdW-DF2, 29 differences between them of over 0.2 eV (0.87 on average) were 58% off, and 86% had the right sign. So rev-vdW-DF2 missed our pass mark (0.2 eV and 25%, with differences under 50% off and 85% right in sign). RPBE met it. Trends between faces are barely tested. No measured case had a halogen, a precursor or a large ligand, or was on Mo or a silicide.", "In all 26 whole reactions that were checked against tabulated enthalpies (of metal halides, carbonyls and RuO₄), all four methods put the way from the gaseous precursor to the film too far uphill, by a mean 1.6 to 1.9 eV a molecule (47% to 57% of the mean size). Their spread doesn't show this error, and how it's shared among the steps is unknown.", "A random 162 steps were searched again on PET-MAD alone, about three times as hard and from another seed. In rev-vdW-DF2 its top was over 0.1 eV lower (about 14% of a typical barrier) in 24, and that much higher in 11. Only 10 of the lower ones were converged saddles that lead to the products, and those were at most 0.5 eV lower.", "As a test of the program alone, VASP made r²SCAN+rVV10 single points on the same structures for 1099 steps of smaller fragments without spin. Its barriers differed from our DFT code's by a mean 0.004 eV (0.6% of their mean size), and by at most 0.03."], "outcome": "On the lowest proposed path DFT found no saddle, and its start relaxed straight to the products. The top is no stationary point: DFT relaxed it with its reacting coordinates held where PET-MAD's path was highest, and with springs on any other bond within the adsorbate that was about to part.", "top_above_the_reactants_eV": {"r²SCAN+rVV10": 1.39, "optB88-vdW": 1.1, "RPBE": 1.09}, "reaction_energy_eV": {"rev-vdW-DF2": 0.34, "r²SCAN+rVV10": 0.43, "optB88-vdW": 0.19, "RPBE": -0.09, "range": "0.52 eV, 198% of their mean size (0.24 eV without RPBE)", "signs": "differ, but only by RPBE's"}, "rates": {"about": "By transition-state theory, at kT/h over the highest in free energy of the top and the two sides, with no tunnelling, diffusion or count of equivalent paths. Where two fragments meet, a constant is per site, and is to be multiplied by both coverages. The adsorbate's atoms vibrate harmonically on a rigid slab, with imaginary modes and those under 50 cm⁻¹ raised to that, which understates the entropy of what is loosely bound.", "°C": [200, 300, 400], "forward": {"rev-vdW-DF2_zero_point_change_to_the_top_eV": -0.02, "rev-vdW-DF2_prefactor_over_the_top_at_300_°C_per_s": "3.7e+13", "log10_rate_constant_per_s": {"rev-vdW-DF2": [0.3, 2.7, 4.3], "r²SCAN+rVV10": [-1.1, 1.5, 3.4], "optB88-vdW": [2.0, 4.1, 5.5], "RPBE": [2.1, 4.2, 5.6], "range": [3.2, 2.7, 2.2], "range_without_RPBE": [3.1, 2.6, 2.1]}}, "backward": {"rev-vdW-DF2_zero_point_change_to_the_top_eV": -0.03, "rev-vdW-DF2_prefactor_over_the_top_at_300_°C_per_s": "6.5e+11", "log10_rate_constant_per_s": {"rev-vdW-DF2": [2.3, 4.0, 5.1], "r²SCAN+rVV10": [1.9, 3.6, 4.9], "optB88-vdW": [2.5, 4.1, 5.3], "RPBE": [-0.4, 1.8, 3.3], "range": [2.9, 2.3, 2.0], "range_without_RPBE": [0.6, 0.5, 0.4]}}}, "in_rev-vdW-DF2": {"apart": {"Al(CH3CH(CH2)CH3)(Cp)*": "Al to 2 Al and 2 Ir; C to 1 Ir (×4); C to 1 Al", "Al(Cp)*": "Al to 2 Al and 2 Ir", "CH3CH(CH2)CH3*": "C to 1 Ir"}, "along_the_path": {"top": {"eV_against_the_top_on_the_structures_mesh": 0.0, "parting_Al1–C2_Å": 2.73, "bonded": "Al to 2 Al and 2 Ir; C to 1 Ir"}, "after": {"eV_against_the_top_on_the_structures_mesh": -0.83, "parting_Al1–C2_Å": 4.63, "bonded": "Al to 2 Al and 2 Ir; C to 1 Ir"}}, "at_the_top": {"bonds_to_the_slab_Å": {"Al1–Ir(s)": [2.38, 2.61], "Al1–Al(s)": [2.83, 3.11], "C2–Ir(s)": [2.25]}, "own_bonds_Å": {"C2–C5": 1.54, "C5–H6": 1.14, "C5–C7": 1.53, "C5–C11": 1.52, "Al1–C17": 2.15, "C15–C17": 1.42, "Al1–C19": 2.13, "C17–C19": 1.46, "C19–C21": 1.42, "C15–C23": 1.41, "C21–C23": 1.41}, "bader_charge_e": 0.91, "bader_charges_e": {"Al1": 1.93, "C2": -0.22, "C5": 0.06, "C7": 0.02, "C11": 0.02, "C15": -0.07, "C17": -0.37, "C19": -0.38, "C21": -0.1, "C23": -0.06}, "work_function_eV": {"clean": 5.18, "with_it": 4.53}, "d_band_centre_of_the_bonded_atoms_when_clean_eV": -1.7, "largest_move_of_a_slab_atom_Å": 0.31, "wavenumbers_cm-1": "30 39 59 64 92 105 118 122 147 151 179 207 221 234 265 307 355 404 488 539 572 608 683 750 770 791 804 824 834 854 874 901 920 940 979 1008 1013 1059 1060 1063 1111 1141 1151 1201 1236 1243 1255 1327 1344 1345 1363 1415 1422 1425 1432 1437 1444 1448 2390 2793 2879 2913 2919 2971 2983 2999 3002 3113 3115 3127 3136 3148", "structure_Å": "Al1 0.00 0.00 1.88; C2 -2.63 -0.70 2.08; H3 -3.35 0.15 2.03; H4 -1.98 -0.34 2.90; C5 -3.40 -1.91 2.65; H6 -3.95 -2.42 1.80; C7 -4.48 -1.45 3.62; H8 -4.04 -0.90 4.47; H9 -5.04 -2.30 4.03; H10 -5.20 -0.77 3.13; C11 -2.51 -2.97 3.29; H12 -3.08 -3.90 3.48; H13 -1.65 -3.24 2.66; H14 -2.12 -2.62 4.26; C15 1.25 1.31 3.78; H16 1.29 2.40 3.80; C17 0.08 0.53 3.96; H18 -0.87 0.88 4.37; C19 0.46 -0.86 3.77; H20 -0.15 -1.73 3.99; C21 1.85 -0.87 3.46; H22 2.43 -1.76 3.21; C23 2.32 0.46 3.48; H24 3.33 0.78 3.21; Al(s) -1.62 1.80 -0.08; Al(s) 0.89 -1.81 -0.10; Ir(s) 0.83 0.87 -0.18; Ir(s) -1.64 -0.94 0.07"}}, "notes": ["Whatever has over nine atoms other than H is in a wider cell than the rest. Each energy is taken against its own cell's clean slab.", "Another path has a saddle in rev-vdW-DF2, at +0.26 eV from this top."], "doubts": ["Some of these results are doubtful; see the notes after them."], "notes_on_the_results": {"doubts": ["Al(CH3CH(CH2)CH3)(Cp)* has a ring that lies on the slab, and holds its Al by only one carbon, so it's well on the way to splitting."]}, "run_times": ["a search for a fragment's poses with the learned potential PET-MAD (136 atoms): 994 s on 16 vCPUs (AMD EPYC).", "a search for a step's saddles with the learned potential PET-MAD, 2 runs (136 atoms): 2,198 to 2,486 s each on 16 vCPUs (AMD EPYC, Intel Xeon).", "rev-vdW-DF2 search for a saddle and its ends in our DFT code, with the learned potential PET-MAD choosing the steps, 4 runs (136 atoms): 1,442 to 7,251 s each on 16 vCPUs (Intel Xeon).", "rev-vdW-DF2 relaxation of a slab in our DFT code (112 atoms): 81 s on 16 vCPUs (AMD EPYC).", "rev-vdW-DF2 single point on a slab in our DFT code, with a search for lower electronic states, 3 runs (112 to 136 atoms): 57 to 841 s each on 16 vCPUs (AMD EPYC, Intel Xeon).", "r²SCAN+rVV10 single point on a slab in our DFT code, with a search for lower electronic states, 2 runs (112 to 136 atoms): 245 to 520 s each on 16 vCPUs (AMD EPYC, Intel Xeon).", "optB88-vdW single point on a slab in our DFT code, with a search for lower electronic states, 2 runs (112 to 136 atoms): 61 to 75 s each on 16 vCPUs (AMD EPYC).", "RPBE single point on a slab in our DFT code, with a search for lower electronic states, 2 runs (112 to 136 atoms): 50 to 62 s each on 16 vCPUs (AMD EPYC, Intel Xeon).", "searches for saddles and their ends with a learned potential, and not DFT (136 atoms): 25 s on one shared H100.", "rev-vdW-DF2 force constants of an adsorbate by finite differences in our DFT code, 4 runs (136 atoms): 1,061 to 6,229 s each on 16 vCPUs (AMD EPYC, Intel Xeon)."]}